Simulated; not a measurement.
{"formula": "CsNaAl2I8", "space_group": "P-3", "property": "orbital make-up of the electronic states", "method": {"name": "r²SCAN+rVV10, with Löwdin's projections of the states", "program": "our DFT code", "known_error": "In our tests on 61 crystals, our DFT code and VASP agreed within 0.05 eV on a centre and 1 point on a share nine times in ten, but another choice of orbitals often changes a share by 10 to 60% of itself, and typically moves a centre by 0.1 eV, or by 0.3 for an early metal's d and 0.7 for a metal's p."}, "notes": ["Our DFT code projects the states on free atoms' orbitals, made orthogonal by Löwdin's method, and our own script averages over energy, so counts and shares are approximate.", "A shell's centre is the mean energy of the middle 80% of its filled states, over all its element's atoms, and its marks are the means around their 10% and 90% points. Its count includes its share of the bonds, so a formally empty shell has one too.", "Energies are from the valence-band top, and states are counted down to −17 eV. A shell may have gaps between its marks, so its centre is a mean and needn't be a level. Weight in a distant band can pull a mark far out, and the centre too.", "The shares of the highest filled and the lowest empty state are means over any states that are degenerate with them. Those within 0.3 eV can differ, since a flatter band nearby can outweigh that state.", "The empty d shell of Cs isn't projected on, so the other atoms' shares take in part of that weight.", "These states are calculated without spin–orbit coupling, which would split Cs 5p and I 5p.", "The remaining notes are on the crystal's structure and ground state.", "The gap of a halide in r²SCAN+rVV10 is typically 25 to 35% too narrow, by our tests.", "With spin–orbit coupling a gap in r²SCAN+rVV10 is usually too narrow, so it needn't be nearer the real one than the gap without."], "caution": "Some of these results are doubtful; see the notes after them.", "values": {"filled_shells": {"Cs 5p": {"electrons_per_atom": 6.0, "centre_eV": -7.22, "lower_mark_eV": -7.2, "upper_mark_eV": -7.2}, "Al 3p": {"electrons_per_atom": 1.7, "centre_eV": null, "lower_mark_eV": null, "upper_mark_eV": -1.6}, "I 5p": {"electrons_per_atom": 5.4, "centre_eV": -1.18, "lower_mark_eV": -3.0, "upper_mark_eV": -0.2}}, "shares_within_0.3_eV_of_the_valence_band_top_percent": {"I 5p": 99, "the rest": 1}, "shares_within_0.3_eV_of_the_conduction_band_bottom_percent": {"I 5p": 35, "Al 3p": 3, "the rest": 62}, "shares_of_the_highest_filled_state_percent": {"I 5p": 99, "the rest": 1}, "shares_of_the_lowest_empty_state_percent": {"I 5p": 23, "the rest": 77}}, "structure": {"cell": {"a": 7.337, "c": 10.6}, "sites": [["Cs", "1a", 0, 0, 0], ["Na", "1b", 0, 0, 0.5], ["Al", "2d", "1/3", "2/3", 0.2456], ["I", "2d", "1/3", "2/3", 0.0061], ["I", "6g", -0.0029, 0.3417, 0.3201]], "relaxed_in": "r²SCAN+rVV10", "starting_structure": "a calculated one from the Alexandria database"}, "ground_state": {"method": "r²SCAN+rVV10", "program": "our DFT code", "energy_above_hull_meV_per_atom": 1, "magnetic_order": "none"}, "notes_on_the_results": {"notes": ["Part of Al 3p lies far down, among the s bands, which pull its lower mark down to −11.5 eV, and can pull its centre too, which comes out at −5.04 eV, so neither is given as a value.", "The highest energy at which Cs 5p holds most of the states is −7.20 eV, and the next band begins 2.60 eV above that.", "The rest of the states lies in shells that aren't named, such as most elements' outer s, or in no orbital, as between the atoms. At the conduction-band bottom it is so large that the named shells are a poor description. Most metals' empty p shells aren't projected on, so their neighbours' counts and shares take in part of that weight."]}, "run_times": {"this_property": ["Our DFT code, r²SCAN+rVV10 single point with density of states (12 atoms, 48 k-points, 486-point k-mesh for the density of states): 37 s on 16 vCPUs (Intel Xeon)."]}}